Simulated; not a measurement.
{"formula": "Sr3TaO6", "space_group": "C2/m", "property": "orbital make-up of the electronic states", "method": {"name": "r²SCAN, with Löwdin's projections of the states", "program": "our DFT code", "known_error": "In our tests on 61 crystals, our DFT code and VASP agreed within 0.05 eV on a centre and 1 point on a share nine times in ten, but another choice of orbitals often changes a share by 10 to 60% of itself, and typically moves a centre by 0.1 eV, or by 0.3 for an early metal's d and 0.7 for a metal's p."}, "notes": ["Our DFT code projects the states on free atoms' orbitals, made orthogonal by Löwdin's method, and our own script averages over energy, so counts and shares are approximate.", "A shell's centre is the mean energy of the middle 80% of its filled states, over all its element's atoms, and its marks are the means around their 10% and 90% points. Its count includes its share of the bonds, so a formally empty shell has one too.", "What a shell has below the lowest energy that is counted, as in the 2s bands of N, O and F, is left out, so its count can be short.", "Energies are from the Fermi level, and states are counted down to −12 eV. A shell may have gaps between its marks, so its centre is a mean and needn't be a level. Weight in a distant band can pull a mark far out, and the centre too.", "Densities of states are of both spins, and are converged to about 5%, except beside narrow peaks and in dips. Those at the Fermi level are averaged over about 0.1 eV, so beside a steep edge they take in its tail.", "The rest of the states lies in shells that aren't named, such as most elements' outer s, or in no orbital, as between the atoms. Most metals' empty p shells aren't projected on, so their neighbours' counts and shares take in part of that weight.", "The empty d shell of Sr is projected on for the shares, and not for the counts.", "The d shell of Sr is wide enough to take in part of the neighbours' states, so its weight at the Fermi level can be too high.", "These states are calculated without spin–orbit coupling, which would split Ta 5d.", "The remaining notes are on the crystal's structure and ground state.", "r²SCAN can give a metal moments that are too large, or that the real one lacks, and can choose the wrong order."], "caution": "The crystal's structure or ground state is in some doubt; see the notes after the results.", "structure": {"cell": {"a": 10.259, "b": 6.016, "c": 6.008, "beta": 123.45}, "sites": [["Sr", "2a", 0, 0, 0], ["Sr", "4i", 0.245, 0, 0.7157], ["Ta", "2d", 0, 0.5, 0.5], ["O", "4i", 0.2853, 0, 0.1649], ["O", "8j", 0.0692, 0.2694, 0.3501]], "relaxed_in": "r²SCAN", "starting_structure": "a calculated one from the Alexandria database"}, "values": {"filled_shells": {"Ta 5d": {"electrons_per_atom": 2.3, "centre_eV": -3.11, "lower_mark_eV": -3.5, "upper_mark_eV": -2.6}, "O 2p": {"electrons_per_atom": 5.1, "centre_eV": -1.63, "lower_mark_eV": -3.3, "upper_mark_eV": -0.4}}, "states_at_the_fermi_level_per_eV_per_atom": 0.41, "mean_states_per_eV_per_atom_in_ranges_from_the_fermi_level": {"−1.5 to 0 eV": 1.09, "−0.3 to 0 eV": 0.6, "0 to 0.3 eV": 0.34, "0 to 1.5 eV": 0.067}, "shares_at_the_fermi_level_percent": {"O 2p": 95, "Sr 4d": 3, "the rest": 2}, "states_at_the_fermi_level_per_eV_per_atom_of_its_element": {"Sr 4d": 0.043, "Ta 5d": 0.007, "O 2p": 0.64}}, "ground_state": {"method": "r²SCAN", "program": "our DFT code", "energy_above_hull_meV_per_atom": 104, "magnetic_order": "ferromagnetic"}, "notes_on_the_results": {"notes": ["Within 1.5 eV of the Fermi level the density of states, per eV and atom and averaged over about 0.1 eV, is highest (1.67) at −0.55 eV. It stays above half of that from −1.28 to −0.28 eV. Within 1.5 eV of the Fermi level it is lowest (0.000) at the upper end of that range.", "The remaining notes are on the crystal's structure and ground state.", "The crystal's carriers and moments are those of holes in its anions' p bands. A functional without exact exchange spreads such holes too far, and so can a hybrid on the same symmetric structure. A real crystal would probably trap them, on single anions or in bonds between two, and not be a magnetic metal."]}, "run_times": {"this_property": ["Our DFT code, r²SCAN single point with density of states, 2 runs (10 atoms, 7×7×7 k-mesh, 2,548-point k-mesh for the density of states, spin-polarised): 65 to 71 s each on 16 vCPUs (AMD EPYC).", "Of these, the runs added for the analysis of the shells (methods run: r²SCAN) used 17 vCPU-minutes.", "Of these, the runs added for the analysis of the Fermi level (methods run: r²SCAN) used 19 vCPU-minutes.", "A calculation may also rest on runs that weren't added for it."]}}